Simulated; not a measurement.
{"formula": "Sr2CaWO6", "space_group": "P2_1/c", "property": "point defect", "of": {"defect": "W on Ca's site"}, "method": {"name": "r²SCAN supercell at one k-point, searched from several starting structures in PBEsol, relaxed in VASP, given its energies by single points in our DFT code, corrected for its size, and set against HSE06's band edges", "program": "VASP 6.6.1 for the supercells' structures, with our DFT code for their energies, our DFT code for the band edges and the permittivity, and pydefect 0.10.1 for the correction", "known_error": "This sort of defect wasn't checked systematically, but donors' levels deeper than 0.1 eV were 0.4 eV from measured ones on average, and anion vacancies' 0.6 eV; formation energies were 0.5 eV off for Schottky and Frenkel pairs, nearly all in halides, and a like calculation of neutral oxygen vacancies was 0.8 eV off. All those tests but the oxygen vacancies' had VASP's energies for the supercells, and not our DFT code's. The cells weren't relaxed again in our DFT code, which would usually change the energies only slightly."}, "notes": ["Charges from +4 to −2 were calculated, in a supercell of 80 atoms whose images lie 11.5 Å apart. There, at one mean-value k-point, away from Γ, VASP relaxed 28 defect structures with PBEsol, and then, with r²SCAN, the best at each charge that the defect held. A relaxation stops, often at its first step in the second functional, once it is predicted to gain under 4 meV more in the first or 8 meV in the second, and that gain is counted. One that runs out of steps may have up to 50 meV left. The size correction (after Kumagai and Oba) uses a static permittivity of 19 to 21 by axis.", "Where W has a partly filled d or f shell, its levels are less sure, since r²SCAN misplaces such a shell.", "Each charge's spin was chosen at a k-point that splits degenerate levels, and in PBEsol unless another came close there, so a higher one may be the true one. Only the nearest neighbours are listed, so longer bonds may be left out. In such a compound of W, HSE06's gap may be too wide as well as too narrow, and the levels' depths err with it. The edges' error also passes into the formation energies of charged states, and of those with a shallow or localised carrier.", "The remaining notes are on the crystal's structure and ground state.", "In a wide-gap oxide of Ti, V, Nb, Ta, Mo or W, the gap in r²SCAN is typically 0 to 15% below the measured edge of absorption, by our tests."], "structure": {"cell": {"a": 5.759, "b": 5.876, "c": 10.026, "beta": 125.22}, "sites": [["Sr", "4e", 0.2391, 0.0426, 0.7485], ["Ca", "2a", 0, 0, 0], ["W", "2d", 0.5, 0, 0.5], ["O", "4e", 0.1918, 0.1874, 0.4602], ["O", "4e", 0.2691, 0.7325, 0.4524], ["O", "4e", 0.3557, 0.0271, 0.2733]], "relaxed_in": "r²SCAN", "starting_structure": "a measured one from the Crystallography Open Database"}, "values": {"host_band_gap_eV": 4.63, "stable_charges": null, "transition_levels": [{"charges": "+4/+3", "above_valence_band_eV": null, "below_conduction_band_eV": null}, {"charges": "+3/+1", "above_valence_band_eV": null, "below_conduction_band_eV": null}, {"charges": "+1/0", "above_valence_band_eV": 4.27, "below_conduction_band_eV": 0.36}], "formation_energy_with_fermi_level_at_valence_band_top_eV": {"+4": null, "+3": null, "+2": -5.68, "+1": -1.85, "0": 2.42}, "formation_energy_with_fermi_level_in_mid_gap_eV": null, "growth_for_these_energies": {"favours_the_defect": "most", "chemical_potentials_from_elements_at_0_K_eV": {"W": 0.0, "Ca": -3.18}, "in_equilibrium_with": ["elemental W", "solid Sr₂WO₅ from our own calculations", "solid SrWO₄ from the Materials Project"]}, "opposite_growth": {"chemical_potentials_from_elements_at_0_K_eV": {"W": -8.94, "Ca": -5.34}, "in_equilibrium_with": ["O₂ gas at 1000 K and 1 bar", "solid CaO from the Materials Project", "solid SrO from the Materials Project"], "adds_to_formation_energy_eV": 6.79}, "unpaired_electrons": {"+4": 0, "+3": 1, "+1": 3, "0": 2}}, "ground_state": {"method": "r²SCAN", "program": "our DFT code", "energy_above_hull_meV_per_atom": 0, "magnetic_order": "none"}, "notes_on_the_results": {"notes": ["Aligned by the mean electrostatic potential, HSE06's valence-band top lies 0.75 eV below r²SCAN's, and its conduction-band bottom 0.39 eV above r²SCAN's, whose gap is 3.49 eV with the supercell's settings. These values leave out spin–orbit coupling, which narrows the ground state's gap by 0.04 eV. Unless it is said below, a deep level stays put while those edges move, so its depth changes by that edge's shift.", "The formation energies and levels are from single points in our DFT code with r²SCAN, at the same k-point, on the structures that VASP relaxed: the perfect cell's and the defect's at charges of +4, +3, +2, +1, 0, −1 and −2. The elements' energies are our DFT code's too, as the chemical potentials are. The structures, the spins, the orbitals that decide which states count and the relaxation that follows a capture are VASP's. So are r²SCAN's own gap and band edges above.", "At a charge of +4, it has 6 O at 1.94 to 1.97 Å, where Ca had 6 O at 2.30 Å. At a charge of +3, with one unpaired electron and 67% of the atoms' spin on one W, it has 6 O at 1.91 to 2.06 Å, where Ca had 6 O at 2.30 Å. At a charge of +1, with three unpaired electrons and 64% of the atoms' spin on one W, it has 6 O at 2.07 Å, where Ca had 6 O at 2.30 Å. At a charge of 0, with two unpaired electrons and 70% of the atoms' spin on one W, it has 6 O at 2.08 Å, where Ca had 6 O at 2.30 Å. At a charge of −1, with one unpaired electron and 66% of the atoms' spin on one W, it has 6 O at 2.08 Å, where Ca had 6 O at 2.30 Å.", "At a charge of −1, but for the move of the conduction-band bottom to HSE06's, electrons are bound hardly more deeply than in the perfect crystal, if at all, and may lie on the host. So that charge isn't counted. A separate search, for the crystal's doping limits, found this defect lower at a charge of +4 (for a charged state, that is VASP's energy plus the two codes' difference in this study). So which charges are stable isn't settled, nor is any level or energy that this undercuts. Whether a charge more negative than 0 is stable isn't known, since that turns on an energy that this method can't give.", "These numbers aren't settled, and are only for information. The charges that came out stable are +4, +3, +1, 0, −1 and −2.", "O₂ is taken as no richer than at 1000 K and 1 bar, and all else is at 0 K. With the Fermi level near enough to the valence-band top its energy is below zero, so it would form until it had pushed the Fermi level back.", "At one or more charges, the potentials at the distant atoms, on which the correction for the supercell's size is aligned, disagree among themselves. So that correction is unusually uncertain there, and the values that it's likeliest to spoil aren't given."]}, "run_times": {"this_property": ["Our DFT code, r²SCAN single point, 9 runs: from 10 s (20 atoms, 36 k-points) to 2.6 min (80 atoms, 1 k-point, spin-polarised, charged cell) on 4 vCPUs (Intel Xeon), summing to 11 min.", "Our DFT code, HSE06 single point with band energies (20 atoms, 24 k-points, bands at 5 k-points): 2.0 min on 16 vCPUs (AMD EPYC).", "Our DFT code, r²SCAN single point with band energies (20 atoms, 64 k-points, bands at 4 k-points): 17 s on 4 vCPUs (AMD EPYC).", "Our DFT code, r²SCAN DFPT Γ-point phonons, permittivity and Born charges with their ground state (20 atoms, 36 k-points, further k-points of its own for the field's response): 57 s on 16 vCPUs (AMD EPYC).", "pydefect, finite-size charge corrections, 30 runs: 2 to 4 s each on 4 vCPUs (AMD EPYC), summing to 72 s.", "Its runs, timed or not, include those on the perfect crystal, and any on an element, but not those behind its hull of competing phases."]}}